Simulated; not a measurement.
{"formula": "NaDyNiWO6", "space_group": "P2_1", "property": "spontaneous polarisation and its reversal", "method": {"name": "r²SCAN+U (U = 2.4 eV on Ni and 3 eV on W), by the Berry phase along a path from a relaxed non-polar structure, at 0 K", "program": "Our DFT code, with our own scripts for that structure, the path, the branch and the barrier", "known_error": "In our tests on 22 ferroelectric phases, the polarisation at 0 K was typically 28% from the one measured at finite temperature and usually too high, by half or more in all five with barriers under 5 meV per atom. At worst it was 6.6 times the measured one in SrBi₂Ta₂O₉ and 3.5 times in Sn₂P₂S₆, or 1.9 and 2.3 times other published values, which we took up only after seeing those misses. No measurement tests the barrier or the field."}, "notes": ["The polarisation is the change from the reference, a non-polar structure halfway to the reversed crystal, on the one branch that the Berry phase follows over 8 points of a path from there to the crystal, which are interpolated and not relaxed. It is the charge that this route carries, and one that moves other atoms, or turns whole molecules, can give another size or the opposite sign.", "The reference was relaxed with its symmetry held, and is given with its own axes, origin and order of sites.", "The reference is the top of the path. Another route could be easier.", "The ideal field comes from the path's steepest slope of the energy against the polarisation, with the whole crystal turning over at once. Real crystals switch at far lower fields, by moving the walls between domains, if they don't break down first.", "Of six far references that were found, DFT was given only the two that a learned potential, PET-OMat, chose after relaxing each itself. No value here is the potential's.", "References were sought only in the cell of the crystal's magnetic order. An antipolar order that needs a larger cell wasn't tried, and could lie far lower, even below the crystal.", "The tests that give the known error had no compound of Dy.", "The values leave out spin–orbit coupling.", "The remaining notes are on the crystal's structure and ground state.", "Dy is calculated as trivalent, with its 4f electrons held in the core, so their moment and levels are left out. Its PAW file is pslibrary's, regenerated with an added f projector that was set by agreement with VASP.", "In our tests on oxides of divalent Mn or Ni, the gap in r²SCAN with a U was mostly too narrow, by up to 1.8 eV.", "With spin–orbit coupling a gap in r²SCAN+U is usually too narrow, so it needn't be nearer the real one than the gap without.", "The ground state's values with spin–orbit coupling are our DFT code's without it, plus the changes that VASP finds in r²SCAN+U, since our DFT code can't add it with our PAW files that hold 4f electrons in the core.", "r²SCAN+U can choose the wrong magnetic order, or give one to a crystal that really has none."], "caution": "Some of these results are doubtful; see the notes after them.", "structure": {"cell": {"a": 5.314, "b": 5.496, "c": 7.741, "beta": 90.12}, "sites": [["Na", "2a", 0.2459, 0, 0.0015], ["Dy", "2a", 0.2653, 0.1027, 0.5007], ["Ni", "2a", 0.25, 0.5434, 0.7502], ["W", "2a", 0.2395, 0.5385, 0.2342], ["O", "2a", 0.0544, 0.2189, 0.7792], ["O", "2a", 0.0746, 0.2384, 0.2166], ["O", "2a", 0.1454, 0.5049, 0.4953], ["O", "2a", 0.3293, 0.568, 0.0092], ["O", "2a", 0.4401, 0.8175, 0.3139], ["O", "2a", 0.466, 0.8428, 0.687]], "relaxed_in": "r²SCAN+U (U = 2.4 eV on Ni and 3 eV on W)", "starting_structure": "a calculated one from the Open Quantum Materials Database"}, "values": {"spontaneous_polarisation_μC_per_cm2": 19.9, "switching_barrier_upper_bound_meV_per_atom": 36.4, "polar_well_depth_upper_bound_meV_per_atom": 36.4, "ideal_switching_field_upper_bound_MV_per_cm": 40.0, "its_components_along_the_axes_μC_per_cm2": {"b": 19.9}, "quanta_between_branches_μC_per_cm2": {"b": 38.9}, "shifts_along_the_polarisation_Å": {"Na": -0.17, "Dy": 0.39, "Ni": 0.06, "W": 0.04, "O1": -0.34, "O2": -0.24, "O3": -0.15, "O4": 0.2, "O5": 0.25, "O6": 0.28}, "reference_band_gap_eV": 3.54, "reference_energy_above_the_crystal_meV_per_atom": 36.4, "reference_structure": {"space_group": "P2_1/m", "cell": {"a": 5.409, "b": 5.421, "c": 7.757, "beta": 90.73}, "sites": [["Na", "2e", 0.2304, 0.25, 0.4991], ["Dy", "2e", 0.2679, 0.25, 0.9945], ["Ni", "2e", 0.7489, 0.25, 0.7505], ["W", "2e", 0.7564, 0.25, 0.2682], ["O", "2e", 0.6502, 0.25, 0.489], ["O", "2e", 0.8572, 0.25, 0.0089], ["O", "4f", 0.0158, 0.5003, 0.7075], ["O", "4f", 0.4942, 0.5098, 0.8191]]}}, "ground_state": {"method": "r²SCAN+U", "program": "our DFT code", "energy_above_hull_meV_per_atom": 2, "magnetic_order_without_4f_moments": "antiferromagnetic"}, "notes_on_the_results": {"notes": ["The shifts of the crystal's sites run from the reference to the crystal, and are measured from the mean of the O atoms. The largest shift in any direction is 0.52 Å, of O.", "The path has a gap at every point that was calculated.", "The search went on to far references, which take a large shear, or a shift of over 1.2 Å for some atom or 0.56 Å as a root mean square. Their paths' values are printed only for comparison, since a real crystal may well not switch by so long a route.", "A far one, in space group C222_1, lies 419 meV per atom above the crystal. Its unrelaxed path's barrier is 629 meV per atom, and it carries 38.5 μC/cm².", "A far one, in space group P-1, lies 242 meV per atom above the crystal. It gives no polarisation, since the moments change on the way to it.", "The remaining notes are on the crystal's structure and ground state.", "The ground state's band edges weren't searched for again with spin–orbit coupling, so its gap with that may be too wide."]}, "run_times": {"this_property": ["Our DFT code, r²SCAN+U relaxation, 5 runs (40 atoms, spin-polarised): from 17 s (16 k-points, 2 steps) to 2.9 min (24 k-points, 14 steps) on 16 vCPUs, summing to 7.2 min.", "Our DFT code, r²SCAN+U single point, 3 runs (40 atoms, spin-polarised): from 38 s (96 k-points) to 87 s (80 k-points) on 16 vCPUs, summing to 2.8 min.", "Our DFT code, r²SCAN+U single point with band energies, 7 runs (40 atoms, spin-polarised): from 31 s (72 k-points, bands at 4 k-points) to 2.2 min (96 k-points, bands at 72 k-points) on 16 vCPUs, summing to 9.3 min.", "Our DFT code, r²SCAN+U single point with Berry-phase polarisation, 38 runs (40 atoms, 45 k-points, spin-polarised): 24 s to 2.7 min each on 16 vCPUs, summing to 43 min.", "The learned potential PET-OMat, screening of polarisation-switching paths (40 atoms, 6 paths): 71 s on 4 vCPUs (AMD EPYC).", "Together these used 17 vCPU-hours."]}}